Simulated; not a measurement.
{"formula": "Cs2SO4", "space_group": "Pnma", "property": "the optical frequencies, with the atoms that move in each", "method": {"name": "lattice dynamics at Γ, starting from the crystal as relaxed in rev-vdW-DF2", "program": "VASP 6.6.1", "run_in": "rev-vdW-DF2", "as_run": ["VASP calculated the vibrations at Γ from displacements in rev-vdW-DF2, for the relaxed crystal."], "in_general": "The harmonic frequencies at the zone centre of the primitive cell are calculated in the ground state's own method and magnetic order, for a metal or an insulator. They leave out the longitudinal shift, anharmonicity and the rest of the zone, so they can't show that a crystal is stable. Against 15 or more crystals' measurements, r²SCAN's and HSE06's highest frequency was typically 2 or 3% off, more if soft. Our DFT code gives the force constants, or VASP the forces on displaced atoms, from which our own scripts take them. The scripts impose the crystal's symmetry and the acoustic sum rule, and find the modes."}, "notes": ["VASP calculated the vibrations at Γ from displacements in rev-vdW-DF2, for the relaxed crystal."], "values": {"lowest_optical_vibration_at_Γ_in_cm⁻¹": 40, "highest_vibration_at_Γ_without_the_longitudinal_shift_in_cm⁻¹": 1083}, "structure": {"cell": {"a": 8.229, "b": 6.233, "c": 10.912}, "sites": [["Cs", "4c", 0.0129, 0.25, 0.1984], ["Cs", "4c", 0.3264, 0.25, 0.9086], ["S", "4c", 0.2588, 0.25, 0.583], ["O", "4c", 0.2026, 0.25, 0.4518], ["O", "4c", 0.4403, 0.25, 0.5892], ["O", "8d", 0.1934, 0.0535, 0.6455]], "relaxed_in": "rev-vdW-DF2", "starting_structure": "a measured one from the Crystallography Open Database"}, "notes_on_the_results": {"notes": ["Optical vibrations at Γ in cm⁻¹, each with the element that has the largest share of its kinetic energy: 40 (79% Cs), 45 (86% Cs), 50 (78% Cs), 51 (92% Cs), 52 (89% Cs), 53 (99% Cs), 56 (93% Cs), 56 (78% Cs), 59 (79% Cs), 59 (99% Cs), 59 (97% Cs), 60 (98% Cs), 62 (88% Cs), 64 (94% Cs), 65 (99% Cs), 69 (94% Cs), 71 (94% Cs), 72 (86% Cs), 73 (98% Cs), 82 (87% Cs), 86 (89% Cs), 87 (75% O), 89 (75% O), 101 (63% O), 101 (76% O), 101 (74% O), 104 (80% O), 106 (65% O), 109 (61% O), 112 (92% O), 112 (96% O), 112 (50% O), 112 (58% O), 113 (87% O), 113 (96% O), 119 (96% O), 121 (62% O), 121 (75% O), 122 (79% O), 123 (71% O), 125 (78% O), 126 (78% O), 129 (85% O), 130 (67% O), 139 (67% O), 415 (100% O), 418 (100% O), 418 (100% O), 421 (100% O), 421 (100% O), 422 (100% O), 423 (100% O), 424 (100% O), 570 (78% O), 571 (78% O), 573 (79% O), 574 (78% O), 574 (78% O), 575 (78% O), 575 (78% O), 576 (78% O), 577 (78% O), 578 (80% O), 580 (79% O), 585 (81% O), 913 (100% O), 915 (100% O), 915 (100% O), 915 (100% O), 1028 (54% O), 1035 (54% O), 1035 (54% O), 1035 (54% O), 1035 (54% O), 1038 (54% O), 1038 (54% O), 1050 (55% O), 1062 (55% O), 1066 (54% O), 1082 (54% O), 1083 (54% O). In a polar crystal these are the transverse frequencies.", "Each element's frequency in cm⁻¹, if one of its atoms moved in every primitive cell, all in step, with the other atoms held, as a root mean square over sites and directions: Cs 69, S 760 and O 564. The root mean square of all the frequencies at Γ, with the three acoustic ones as zero, is 516 cm⁻¹."]}, "run_times": {"this_calculation": ["VASP, rev-vdW-DF2 forces in one displaced cell for Γ phonons, 26 runs (28 atoms, 24 k-points): 5.7 to 12 min each on 16 vCPUs, summing to 3.3 h."]}}